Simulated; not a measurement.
{"formula": "C6H4AgN5", "space_group": "P-1", "property": "refractive index and optical absorption", "method": {"name": "r²SCAN+rVV10 by independent particles, moved to HSE06's gap, without excitons, local fields, phonons or spin–orbit coupling", "program": "dft", "known_error": "In our tests on 54 crystals with direct gaps over 1.2 eV, it missed the refractive index measured below the gap by 3% on average, while Abbe numbers were about a quarter too high, and absorption near the edge was often only half the measured."}, "notes": ["Local fields would lower the index and the absorption most for light polarised perpendicular to its layers. In our tests on four layered semiconductors, that index less the one within the layers was 0.2 to 0.6 too high, so a large birefringence may be half the real one, and a small one many times too small or of the wrong sign.", "Coordinates of k are in the reciprocal axes of the conventional cell.", "The remaining notes are on the crystal's structure and ground state.", "The gap in r²SCAN+rVV10 is typically 20 to 30% too narrow, by our tests."], "structure": {"cell": {"a": 6.23, "b": 7.463, "c": 7.937, "alpha": 77.89, "beta": 77.11, "gamma": 67.68}, "sites": [["Ag", "2i", 0.2204, 0.1534, 0.4001], ["C", "2i", 0.008, 0.2815, 0.9505], ["C", "2i", 0.1168, 0.5667, 0.1659], ["C", "2i", 0.12, 0.8022, 0.8978], ["C", "2i", 0.2237, 0.4579, 0.6633], ["C", "2i", 0.2516, 0.2236, 0.9207], ["C", "2i", 0.3616, 0.3111, 0.7734], ["N", "2i", 0.0123, 0.478, 0.3046], ["N", "2i", 0.0296, 0.9153, 0.7568], ["N", "2i", 0.2118, 0.9505, 0.6499], ["N", "2i", 0.3501, 0.7689, 0.8798], ["N", "2i", 0.4024, 0.8628, 0.724], ["H", "2i", 0.3074, 0.5098, 0.1412], ["H", "2i", 0.301, 0.5317, 0.547], ["H", "2i", 0.3521, 0.1131, 1.013], ["H", "2i", 0.4483, 0.7342, 0.2543]], "relaxed_in": "r²SCAN+rVV10", "starting_structure": "a measured one from the Crystallography Open Database"}, "values": {"refractive_index_at_long_wavelengths": 1.89, "electronic_permittivity": 3.59, "refractive_index_at_589_nm": 1.95, "refractive_index_at_589_nm_by_polarisation": {"at 30° from b": 1.61, "at 33° from a": 2.02, "at 49° from c": 2.17}, "birefringence_at_long_wavelengths": 0.497, "birefringence_at_589_nm": 0.556, "abbe_number": 21, "onset_of_direct_absorption_at_1_per_μm_eV": 4.07, "onset_above_band_gap_eV": 0.07, "onset_of_direct_absorption_at_10_per_μm_eV": 4.34, "direct_absorption_at_589_nm_per_μm": 0, "efficiency_of_an_ideal_solar_cell_0.5_μm_thick_by_direct_absorption_percent": 0.0}, "ground_state": {"method": "r²SCAN+rVV10", "program": "dft", "energy_above_hull_meV_per_atom": 303, "magnetic_order": "none"}, "notes_on_the_results": {"notes": ["Every transition is moved up by 1.13 eV, which makes the least direct gap 4.07 eV, as in HSE06. The band gap in HSE06 is 4.01 eV, and without phonons nothing is absorbed between the two.", "The transition across r²SCAN+rVV10's least direct gap, at a point near k = (0.52, 0.05, 0.28), is weak: its Kane energy 2|p|²/m is 0.10 eV, as a mean over polarisations. The first transition at that point whose mean Kane energy is 1 eV or more lies 1.71 eV higher.", "Some polarisation reaches 1 per μm at 4.07 eV, and at 4.19 eV all of them do, a spread of 0.12 eV. The first polarisation lies at 26° from c and the last at 18° from a, 87° apart.", "Up to 11 eV, the mean ε₂, smoothed, has 5 peaks, of which the lowest in energy and the most prominent are 3.9 at 4.8 eV, 4.5 at 6.1 eV, 2.4 at 7.6 eV and 1.9 at 9.6 eV.", "The onsets share the error of HSE06's gap. In our tests on crystals other than halides to which it gave 4 to 6 eV, HSE06 missed 14 measured band gaps by 0.4 eV on average, nearly always too narrow, and 28 edges of absorption by as much, either way.", "The remaining notes are on the crystal's structure and ground state.", "Its volume ends 7% smaller than in the measured structure from which it began. The calculation leaves out thermal and zero-point expansion."]}, "run_times": {"this_property": ["HSE06 single point with band energies (32 atoms, 36 k-points, bands at 9 k-points): 39 s on 16 vCPUs (AMD EPYC).", "r²SCAN+rVV10 single point with independent-particle optics, 2 runs (32 atoms, 60 k-points): 22 s (1 k-point for the optics, 46 empty bands) and 3.5 min (80 empty bands) on 16 vCPUs (AMD EPYC).", "Together these used 72 vCPU-minutes."]}}